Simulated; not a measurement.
{"step": "cyclo[CH(SiH)CHCHCHCH]* → (Cp)* + SiH*", "abbreviations": {"Cp": "cyclopentadienyl, C5H5"}, "face": "ScSi(010)", "about": "Part of a network of reactions for the thermal atomic layer deposition of ScSi on itself. The slab was cut from the crystal at rev-vdW-DF2's lattice (a = 3.975, b = 9.870, c = 3.658 Å), and is 7.6 Å thick, with its lowest 50% of atoms held and Sc and Si outermost. In rev-vdW-DF2 it had the lowest surface energy of 26 endings of 9 low-index faces that aren't polar, each in its smallest cell, at chemical potentials midway between those of the film's equilibria with its two neighbouring solids. In rev-vdW-DF2's tests of this slab with Cl, CO and an adatom, a finer k-mesh than the energies' moved an energy of adsorption by up to 0.01 eV (0.6%), a wider cell (where the site was the same) by 0.007 eV (0.3%), and more held layers by 0.02 eV (1.1%), where the percentages are of those energies' mean size. Its low work function can bring the program's warning of density in the vacuum, but 7.5 Å more vacuum moved the energies of HN(CH₃)₂, CH₃ and Br by at most 0.001 eV (0.1% of their binding).", "method": "Plane-wave PAW DFT in our DFT code. rev-vdW-DF2 made the structures and vibrations, from starts that learned potentials proposed, and r²SCAN+rVV10, optB88-vdW and RPBE are single points on those structures. optB88-vdW is close kin to rev-vdW-DF2, so their agreement shows little, and RPBE has no dispersion, so it binds large fragments too weakly. A star marks what is adsorbed. Each fragment is alone in its cell on a clean face, where a film that grows is crowded and rough. Energies are electronic, with no zero-point energy unless they say so. The slab is Sc32Si32, with its lowest 32 atoms held, in a cell of 1.16 nm² by 27.5 Å, with a dipole correction. Its k-mesh is 2×2 shifted for structures and 3×3 for energies, which are extrapolated from a Gaussian smearing of 0.2 eV. Each energy had a search for lower electronic states. rev-vdW-DF2's also tested for a magnet, and the other methods have spin only where it found one. Wavenumbers are with the slab held still, so by the reduced mass the stretch of a bond to one of its atoms is too low, by up to about half where that atom is much the lighter. Reactants and products are each at their lowest found, and apart, from runs that aren't among those timed here. Atoms count as bonded within 1.22 times the sum of their covalent radii plus 0.1 Å, and hollows of different stacking aren't told apart.", "search": "The learned potential PET-MAD began 18 scans and 40 guesses with the bonds half made, and refined the lowest, which it also tried at 24 other places. Another learned potential climbed from 32 copies of the lowest tops. DFT tried 2 of the lowest paths, and a lower one may exist. Moves between sites and conformers are taken to be faster than the step. One calculator jumped between all these structures, which is the likely cause of any warning on its trajectory's energy.", "known_errors": ["Against 15 barriers of small molecules on Ru, Rh, Ir and NiAl, derived from measurements (three are those of functionals that match molecular beams, one of them RPBE), the mean absolute error was 0.41 eV (46% of the mean size) in rev-vdW-DF2, 0.50 (55%) in r²SCAN+rVV10, 0.35 (39%) in optB88-vdW and 0.16 (18%) in RPBE. On average rev-vdW-DF2 put the 7 from the gas 0.56 eV (77%) too low, the 5 splittings on the surface 0.29 eV (31%) too low and the 3 recombinations 0.28 eV (22%) too high. In rev-vdW-DF2, 29 differences between them of over 0.2 eV (0.87 on average) were 58% off, and 86% had the right sign. So rev-vdW-DF2 missed our pass mark (0.2 eV and 25%, with differences under 50% off and 85% right in sign). RPBE met it. Trends between faces are barely tested. No measured case had a halogen, a precursor or a large ligand, or was on Mo or a silicide.", "A random 162 steps were searched again on PET-MAD alone, about three times as hard and from another seed. In rev-vdW-DF2 its top was over 0.1 eV lower (about 14% of a typical barrier) in 24, and that much higher in 11. Only 10 of the lower ones were converged saddles that lead to the products, and those were at most 0.5 eV lower.", "As a test of the program alone, VASP made r²SCAN+rVV10 single points on the same structures for 1099 steps of smaller fragments without spin. Its barriers differed from our DFT code's by a mean 0.004 eV (0.6% of their mean size), and by at most 0.03."], "outcome": "The top is a saddle that was converged on DFT's forces, with a negative curvature along its mode. DFT relaxations from its two sides gave the structures before and after it. Those could stop at 0.05 eV/Å, so either may be a shelf and no true minimum.", "top_above_the_reactants_eV": {"rev-vdW-DF2": 0.26, "r²SCAN+rVV10": 0.3, "optB88-vdW": 0.27, "RPBE": 0.26, "range": "0.04 eV, 15% of their mean size (0.04 eV without RPBE)"}, "reaction_energy_eV": {"rev-vdW-DF2": -1.33, "r²SCAN+rVV10": -1.44, "optB88-vdW": -1.35, "RPBE": -1.51, "range": "0.18 eV, 13% of their mean size (0.11 eV without RPBE)", "signs": "agree"}, "rates": {"about": "By transition-state theory, at kT/h over the highest in free energy of the top and the two sides, with no tunnelling, diffusion or count of equivalent paths. Where two fragments meet, a constant is per site, and is to be multiplied by both coverages. The adsorbate's atoms vibrate harmonically on a rigid slab, with imaginary modes and those under 50 cm⁻¹ raised to that, which understates the entropy of what is loosely bound.", "°C": [200, 300, 400], "forward": {"rev-vdW-DF2_zero_point_change_to_the_top_eV": -0.03, "rev-vdW-DF2_prefactor_over_the_top_at_300_°C_per_s": "2.0e+12", "log10_rate_constant_per_s": {"rev-vdW-DF2": [9.8, 10.3, 10.6], "r²SCAN+rVV10": [9.3, 9.9, 10.2], "optB88-vdW": [9.7, 10.2, 10.5], "RPBE": [9.8, 10.3, 10.6], "range": [0.5, 0.4, 0.4], "range_without_RPBE": [0.5, 0.4, 0.4]}}, "backward": {"rev-vdW-DF2_zero_point_change_to_the_top_eV": -0.01, "rev-vdW-DF2_prefactor_over_the_top_at_300_°C_per_s": "1.0e+12", "log10_rate_constant_per_s": {"rev-vdW-DF2": [-4.8, -1.9, 0.2], "r²SCAN+rVV10": [-6.4, -3.2, -0.9], "optB88-vdW": [-5.1, -2.1, 0.0], "RPBE": [-6.7, -3.5, -1.2], "range": [1.9, 1.6, 1.4], "range_without_RPBE": [1.6, 1.3, 1.1]}}}, "in_rev-vdW-DF2": {"apart": {"cyclo[CH(SiH)CHCHCHCH]*": "Si to 2 Sc and 1 Si; H to 1 Sc; C to 1 Sc", "(Cp)*": "C to 1 Sc (×5)", "SiH*": "Si to 4 Sc and 1 Si"}, "along_the_path": {"before": {"eV_against_the_top_on_the_structures_mesh": -0.06, "parting_Si1–C3_Å": 1.94, "bonded": "Si to 2 Sc and 1 Si; H to 1 Sc; C to 1 Sc (×3); C to 2 Sc"}, "top": {"eV_against_the_top_on_the_structures_mesh": 0.0, "parting_Si1–C3_Å": 2.06, "bonded": "Si to 2 Sc and 1 Si; H to 1 Sc; C to 1 Sc (×4)"}, "after": {"eV_against_the_top_on_the_structures_mesh": -0.87, "parting_Si1–C3_Å": 3.28, "bonded": "Si to 3 Sc and 1 Si; H to 1 Sc; C to 1 Sc (×5)"}}, "at_the_top": {"bonds_to_the_slab_Å": {"Si1–Si(s)": [2.38], "Si1–Sc(s)": [2.76, 2.83], "H2–Sc(s)": [2.04], "C5–Sc(s)": [2.7], "C7–Sc(s)": [2.56], "C9–Sc(s)": [2.54], "C11–Sc(s)": [2.69]}, "own_bonds_Å": {"Si1–H2": 1.61, "Si1–C3": 2.06, "C3–C5": 1.49, "C5–C7": 1.38, "C7–C9": 1.44, "C3–C11": 1.49, "C9–C11": 1.4}, "bader_charge_e": -1.07, "bader_charges_e": {"Si1": 0.54, "C3": -0.48, "C5": -0.13, "C7": -0.13, "C9": -0.14, "C11": -0.15}, "work_function_eV": {"clean": 2.93, "with_it": 3.14}, "d_band_centre_of_the_bonded_atoms_when_clean_eV": 1.38, "largest_move_of_a_slab_atom_Å": 0.34, "wavenumbers_cm-1": "22 73 105 125 177 223 240 252 282 554 584 596 674 710 763 791 816 843 850 941 962 1016 1040 1070 1074 1165 1247 1346 1374 1441 1481 2864 3071 3087 3120 3139", "structure_Å": "Si1 0.00 0.00 1.68; H2 0.37 -1.54 1.94; C3 1.63 0.52 2.83; H4 1.09 0.50 3.80; C5 2.78 -0.41 2.82; H6 2.69 -1.49 2.98; C7 3.96 0.30 2.70; H8 4.97 -0.11 2.71; C9 3.65 1.69 2.53; H10 4.37 2.51 2.48; C11 2.26 1.84 2.55; H12 1.73 2.79 2.58; Si(s) 0.49 0.49 -0.59; Sc(s) 0.64 -2.21 0.03; Sc(s) -2.20 0.50 0.09; Sc(s) 3.07 0.57 0.32"}}, "doubts": ["Some of these results are doubtful; see the notes after them."], "notes_on_the_results": {"doubts": ["On a rigid slab the saddle has no imaginary mode, so its lowest one is left out of the rates."]}, "run_times": ["a search for a fragment's poses with the learned potential PET-MAD (76 atoms): 676 s on 16 vCPUs (AMD EPYC).", "a search for a step's saddles with the learned potential PET-MAD (76 atoms): 973 s on 16 vCPUs (AMD EPYC).", "rev-vdW-DF2 search for a saddle and its ends in our DFT code, with the learned potential PET-MAD choosing the steps, 2 runs (76 atoms): 223 to 738 s each on 16 vCPUs (Intel Xeon).", "rev-vdW-DF2 relaxation of a slab in our DFT code (64 atoms): 66 s on 16 vCPUs (Intel Xeon).", "rev-vdW-DF2 single point on a slab in our DFT code, with a search for lower electronic states, 3 runs (64 to 76 atoms): 44 to 457 s each on 16 vCPUs (AMD EPYC, Intel Xeon).", "r²SCAN+rVV10 single point on a slab in our DFT code, with a search for lower electronic states, 2 runs (64 to 76 atoms): 168 to 309 s each on 16 vCPUs (Intel Xeon).", "optB88-vdW single point on a slab in our DFT code, with a search for lower electronic states, 2 runs (64 to 76 atoms): 57 to 89 s each on 16 vCPUs (AMD EPYC, Intel Xeon).", "RPBE single point on a slab in our DFT code, with a search for lower electronic states, 2 runs (64 to 76 atoms): 38 to 81 s each on 16 vCPUs (AMD EPYC, Intel Xeon).", "searches for saddles and their ends with a learned potential, and not DFT (76 atoms): 32 s on one shared H100.", "rev-vdW-DF2 force constants of an adsorbate by finite differences in our DFT code, 2 runs (76 atoms): 465 to 666 s each on 16 vCPUs (Intel Xeon)."]}